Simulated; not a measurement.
{"formula": "BaLaAgSe2S", "space_group": "Cmcm", "property": "point defect", "of": {"defect": "Ag vacancy"}, "method": {"name": "HSE06 supercell at one k-point, with the atoms held where r²SCAN+rVV10 left them after a search in PBEsol, and corrected for its size", "program": "VASP 6.6.1, with our DFT code for the band gap and the permittivities, and pydefect 0.10.1 for the correction"}, "notes": ["Charges from +1 to −1 were calculated, in a supercell of 48 atoms whose images lie 9.6 Å apart. There, at one mean-value k-point, away from Γ, VASP relaxed eight defect structures with PBEsol, and then, with r²SCAN+rVV10, the best at each charge that the defect held. A relaxation stops, often at its first step in the second functional, once it is predicted to gain under 4 meV more in the first or 8 meV in the second, and that gain is counted. One that runs out of steps may have up to 50 meV left. The size correction (after Kumagai and Oba) uses a static permittivity of 12.4 to 15.5 by axis.", "The remaining notes are on the crystal's structure and ground state.", "r²SCAN+rVV10 puts Cu's and Ag's filled d levels too high, so such a compound's gap is typically 0.6 to 1.1 eV too narrow, and can close."], "caution": "Some of these results are doubtful; see the notes after them.", "values": {"host_band_gap_eV": 2.31, "stable_charges": [1, -1], "transition_levels": [{"charges": "+1/-1", "above_valence_band_eV": 0.59, "below_conduction_band_eV": 1.72}]}, "structure": {"cell": {"a": 4.343, "b": 14.02, "c": 10.804}, "sites": [["Ag", "4c", 0, 0.4732, 0.25], ["Ba", "4c", 0, 0.7399, 0.25], ["La", "4a", 0, 0, 0], ["Se", "8f", 0, 0.3567, 0.0588], ["S", "4c", 0, 0.0755, 0.25]], "relaxed_in": "r²SCAN+rVV10", "starting_structure": "a calculated one from the Open Quantum Materials Database"}, "ground_state": {"method": "r²SCAN+rVV10", "program": "our DFT code", "energy_above_hull_meV_per_atom": 0, "magnetic_order": "none"}, "notes_on_the_results": {"notes": ["VASP then ran HSE06 on four of the defect's structures and on the perfect cell, with the atoms held. Those are the states that were stable in r²SCAN or might become so, and the hybrid hasn't tested any other charge. The valence-band top is the perfect cell's highest level, moved by r²SCAN's step from its k-point to the true top, and the gap of 2.3 eV is HSE06's by our DFT code.", "As the Fermi level rises through the gap, the defect's charge goes from +1 to −1. (+1/−1) lies 0.59 eV above the valence-band top and 1.72 eV below the conduction-band bottom. It takes more than one electron at once (negative U), and there the charge 0 lies 0.28 eV higher.", "Counting from the valence-band top, the study from r²SCAN+rVV10's energies, in the same gap, has (+1/−1) at 0.43 eV.", "At a charge of −1, its 2 nearest S (at first 2.60 Å away) move about 0.05 Å outwards, and its 2 nearest Se (at first 2.63 Å away) move about 0.05 Å inwards. At a charge of +1, its 2 nearest S (at first 2.60 Å away) move about 0.1 Å outwards, and its 2 nearest Se (at first 2.63 Å away) move about 0.85 Å inwards, and two Se have formed a bond of 2.40 Å.", "Much of the conduction-band bottom lies on La, whose 4f levels r²SCAN+rVV10 misplaces, so the defect's levels are less sure than usual."], "on_the_method": {"known_error": "This sort of defect wasn't checked systematically, but donors' levels deeper than 0.1 eV were 0.3 eV from measured ones on average, and anion vacancies' 0.5 eV."}}, "run_times": {"this_property": ["Our DFT code, r²SCAN single point, 2 runs (12 atoms): 12 s (48 k-points) and 18 s (144 k-points) on 4 vCPUs (AMD EPYC).", "Our DFT code, r²SCAN single point with band energies (12 atoms, 48 k-points, bands at 52 k-points): 10 s on 16 vCPUs (AMD EPYC).", "Our DFT code, r²SCAN single point with band energies, 2 runs (12 atoms, 48 k-points): 13 s (bands at 16 k-points) and 14 s (bands at 8 k-points) on 4 vCPUs (AMD EPYC).", "Our DFT code, HSE06 single point with band energies (12 atoms, 48 k-points, bands at 2 k-points): 4.6 min on 16 vCPUs (Intel Xeon).", "Our DFT code, r²SCAN single point with band energies (12 atoms, 81 k-points, bands at 4 k-points): 21 s on 4 vCPUs (Intel Xeon).", "Our DFT code, r²SCAN DFPT Γ-point phonons, permittivity and Born charges with their ground state (12 atoms, 48 k-points, further k-points of its own for the field's response): 55 s on 16 vCPUs (AMD EPYC).", "pydefect, finite-size charge corrections, 14 runs: 2 to 3 s each on 4 vCPUs, summing to 33 s.", "Its runs, timed or not, include those on the perfect crystal, and the semilocal search for the defect's structures."]}}